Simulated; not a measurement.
{"formula": "Ba2LaCu3O6", "space_group": "P4/mmm", "property": "Bader charges", "method": {"name": "r²SCAN+U (U = 3 eV on Cu), with Bader's analysis of the density", "program": "our DFT code", "known_error": "In our tests on over 100 crystals, our DFT code's and VASP's mean charges of an element differed by 0.01 e in the median, and by about 0.3 e at most, in perchlorates, where our DFT code's match a calculation with all the electrons."}, "notes": ["Sites are numbered by element in the order of the structure's list, and are given only where an element's atoms differ by 0.05 e or more.", "A Bader charge is not an oxidation state: in a salt it's usually smaller, and in an alloy it also counts how the atoms share the space.", "Our own script averages the atoms' charges, and gives any maximum of the density on a bond between two like atoms of a non-metal or metalloid to those atoms.", "The remaining notes are on the crystal's structure and ground state.", "In our tests on ten oxides and oxychlorides of divalent Cu, the gap in r²SCAN with a U missed measured ones by 0.4 eV on average, and was from 1.0 too narrow to 0.4 too wide.", "r²SCAN+U can choose the wrong magnetic order, or give one to a crystal that really has none."], "values": {"mean_charges_e": {"Ba": 1.54, "La": 2.12, "Cu": 0.86, "O": -1.29}, "charges_of_unlike_sites_e": {"Cu1": 0.37, "Cu2": 1.1}, "mean_basin_volumes_Å3": {"Ba": 23.9, "La": 17.0, "Cu": 14.0, "O": 12.7}}, "structure": {"cell": {"a": 3.917, "c": 11.947}, "sites": [["Ba", "2g", 0, 0, 0.3097], ["La", "1a", 0, 0, 0], ["Cu", "1d", 0.5, 0.5, 0.5], ["Cu", "2h", 0.5, 0.5, 0.1515], ["O", "2h", 0.5, 0.5, 0.3485], ["O", "4i", 0, 0.5, 0.1325]], "relaxed_in": "r²SCAN+U (U = 3 eV on Cu)", "starting_structure": "a calculated one from the Materials Project"}, "ground_state": {"method": "r²SCAN+U", "program": "our DFT code", "energy_above_hull_meV_per_atom": 0, "magnetic_order": "antiferromagnetic"}, "run_times": {"this_property": ["Our DFT code, r²SCAN+U single point with Bader charges (24 atoms, 100 k-points, spin-polarised): 50 s on 16 vCPUs (AMD EPYC)."]}}